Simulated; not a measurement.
{"series": "H on the dangling bonds in a stack of GeO₂ on Ge(001)", "what_changes": "the site", "about": "These values are gathered from the members' own records, and the series may have further members that aren't given here. A pair of members is compared in the methods that have both. The methods disagree on it if two put it in opposite orders, each by more than any stated margin, and it's otherwise too close to tell if one is within that margin. Signs are counted likewise. A percentage is null where the mean size is within the margin. Agreement between methods doesn't show that they're right.", "quantities": [{"quantity": "the binding energy against the free atoms or radicals, in eV, with the Fermi level at mid-gap in Ge", "methods_and_checks": ["Plane-wave PAW DFT, with waves that fade out about a cutoff of 510 eV and end at 561, the one k-point (¼, ¼, ¼) and 0.01 eV of Gaussian smearing. The meta-GGA r²SCAN and the screened hybrid HSE06 each relaxed all the atoms, at a fixed lattice. The learned potential PET-MAD proposed the forms. Each defect is in its lowest held charge, and a group such as OH is whole unless a note says otherwise. A layer's band edges are calculated apart, in the same functional on a k-mesh, and lined up by the potential at its inner atoms. They are the bulk material's, and lack a thin layer's confinement, though a monolayer's are those of the lone sheet. A crystal's have r²SCAN's shift from spin–orbit coupling, which nothing else has, and a glass's lie in the tails of its bands. Against 10 measured activation energies of H₂'s reaction with dangling bonds and of the H's loss, with zero-point terms, HSE06 was 0.35 eV off on average (16% of their size). That missed our marks, but beat predicting no change between like cases. The others' mean misses were: HISS 0.36 eV (17%), r²SCAN 0.39 eV (18%). At the Si and Ge of a channel, its barriers counted from H₂ in the gas were on average 0.33 eV too low (21%), and its energies to free an H atom 0.48 eV too high (18%). Some of the measured barriers count from H₂ dissolved in the oxide, which could move that first error by 0.1 eV (6%) either way. Those are all in Si, SiGe, SiC or SiO₂, and no other material's, passivant's or step's energy was checked. r²SCAN's anharmonic X–H stretches were on average 2.6% from 12 measured ones, some of them on free surfaces. That failed our check, as it did no better between like cases than predicting no change. Against 10 measured levels of dangling bonds at Si and SiC under SiO₂, HSE06 was 0.58 eV off on average (28% of the gap). That failed our check, as it did no better between like cases than predicting no change. On Si its +1/0 levels were on average 0.31 eV too low (28%), and its 0/−1 levels 0.13 eV too high (12%). On SiC those of a C adatom over a second-layer C, which may not be the measured centre, were 2.01 eV too high (62%). Against 46 measured levels of main-group defects in bulk crystals, placed in the middle of such stacks' channels, HSE06 gave a value for 43, and was 0.13 eV off on average (7% of the gap). That missed our marks, but beat predicting no change between like cases. Against 24 measured levels of transition metals placed likewise, HSE06 was 0.18 eV off on average (13% of the gap). That passed our check. Against 9 measured levels in insulators, which are less surely assigned, HSE06 gave a value for 7, and was 0.54 eV off on average (8% of the insulator's calculated gap), mostly too low. That missed our marks, but beat predicting no change between like cases. Against 36 measured valence offsets at insulators, HSE06 was 0.73 eV off on average (36% of their size), mostly too low. That missed our marks, but beat predicting no change between like cases. HSE06's isotropic hyperfine couplings were a median of 22% from 9 measured ones. That missed our marks, but beat predicting no change between like cases. For GeO₂ on Ge(001), the HSE06 barrier for holes from Ge into amorphous GeO₂, as a mean over its interfaces, is 0.64 eV (16%) under the median of 3 laboratories' measurements, which span 0.9 eV. "], "members": [{"member": "a dangling bond on Ge, backed by three Ge, at H101, 1.5 Å into the Ge from interface 2, Ge(001) under GeO₂", "note": "At mid-gap HSE06 has the charge −1 when bare, and 0 with the passivant.", "HSE06": 2.77, "HISS": 2.99, "r²SCAN": 2.8}, {"member": "a dangling bond on Ge, backed by three Ge, at H102, 1.4 Å into the Ge from interface 2, Ge(001) under GeO₂", "note": "At mid-gap HSE06 has the charge −1 when bare, and 0 with the passivant.", "HSE06": 2.6, "HISS": 2.84, "r²SCAN": 2.63}, {"member": "a dangling bond on Ge, backed by three Ge, at H98, 0.8 Å into the Ge from interface 1, Ge(001) under GeO₂", "note": "At mid-gap HSE06 has the charge −1 when bare, and 0 with the passivant.", "HSE06": 2.76, "HISS": 3.0, "r²SCAN": 2.77}, {"member": "a dangling bond on Ge, backed by three O, at H104, 3.6 Å into the amorphous GeO₂ from interface 2, Ge(001) under GeO₂", "note": "Bare: In r²SCAN charge 0 lies 0.48 eV lower, by its relaxation alone, once the defect has moved to a site nearby, which isn't counted here.", "HSE06": 3.55, "HISS": 3.69, "r²SCAN": 3.53}, {"member": "a dangling bond on Ge, backed by two Ge and one O, at H99, 0.8 Å into the Ge from interface 1, Ge(001) under GeO₂", "note": "At mid-gap HSE06 has the charge −1 when bare, and 0 with the passivant.", "HSE06": 2.87, "HISS": 3.07, "r²SCAN": 2.89}, {"member": "a dangling bond on O, backed by one Ge, at H106, 5.0 Å into the amorphous GeO₂ from interface 2, Ge(001) under GeO₂", "note": "At mid-gap HSE06 has the charge −1 when bare, and 0 with the passivant.", "HSE06": 4.97, "HISS": 5.2, "r²SCAN": 4.85}], "agreement": {"margin": 0.05, "all methods": {"on_each_member's_sign": {"agree": 6, "disagree": 0}, "on_each_pair's_order": {"agree": 14, "disagree": 0, "too_close_to_tell": 1}}, "HISS against HSE06": {"on_each_member's_sign": {"agree": 6, "disagree": 0}, "on_each_pair's_order": {"agree": 14, "disagree": 0, "too_close_to_tell": 1}, "mean_difference": 0.212, "mean_absolute_difference_as_percent_of_the_mean_size": 6.5, "mean_absolute_difference_in_changes_between_members_as_percent_of_their_mean_size": 4.4}, "r²SCAN against HSE06": {"on_each_member's_sign": {"agree": 6, "disagree": 0}, "on_each_pair's_order": {"agree": 14, "disagree": 0, "too_close_to_tell": 1}, "mean_difference": -0.00833, "mean_absolute_difference_as_percent_of_the_mean_size": 1.2, "mean_absolute_difference_in_changes_between_members_as_percent_of_their_mean_size": 6.4}}}, {"quantity": "the energy that passivation takes up, in eV, with atoms exchanged with their elements and the Fermi level at mid-gap in Ge", "methods_and_checks": ["Plane-wave PAW DFT, with waves that fade out about a cutoff of 510 eV and end at 561, the one k-point (¼, ¼, ¼) and 0.01 eV of Gaussian smearing. The meta-GGA r²SCAN and the screened hybrid HSE06 each relaxed all the atoms, at a fixed lattice. The learned potential PET-MAD proposed the forms. Each defect is in its lowest held charge, and a group such as OH is whole unless a note says otherwise. A layer's band edges are calculated apart, in the same functional on a k-mesh, and lined up by the potential at its inner atoms. They are the bulk material's, and lack a thin layer's confinement, though a monolayer's are those of the lone sheet. A crystal's have r²SCAN's shift from spin–orbit coupling, which nothing else has, and a glass's lie in the tails of its bands. Against 10 measured activation energies of H₂'s reaction with dangling bonds and of the H's loss, with zero-point terms, HSE06 was 0.35 eV off on average (16% of their size). That missed our marks, but beat predicting no change between like cases. The others' mean misses were: HISS 0.36 eV (17%), r²SCAN 0.39 eV (18%). At the Si and Ge of a channel, its barriers counted from H₂ in the gas were on average 0.33 eV too low (21%), and its energies to free an H atom 0.48 eV too high (18%). Some of the measured barriers count from H₂ dissolved in the oxide, which could move that first error by 0.1 eV (6%) either way. Those are all in Si, SiGe, SiC or SiO₂, and no other material's, passivant's or step's energy was checked. r²SCAN's anharmonic X–H stretches were on average 2.6% from 12 measured ones, some of them on free surfaces. That failed our check, as it did no better between like cases than predicting no change. Against 10 measured levels of dangling bonds at Si and SiC under SiO₂, HSE06 was 0.58 eV off on average (28% of the gap). That failed our check, as it did no better between like cases than predicting no change. On Si its +1/0 levels were on average 0.31 eV too low (28%), and its 0/−1 levels 0.13 eV too high (12%). On SiC those of a C adatom over a second-layer C, which may not be the measured centre, were 2.01 eV too high (62%). Against 46 measured levels of main-group defects in bulk crystals, placed in the middle of such stacks' channels, HSE06 gave a value for 43, and was 0.13 eV off on average (7% of the gap). That missed our marks, but beat predicting no change between like cases. Against 24 measured levels of transition metals placed likewise, HSE06 was 0.18 eV off on average (13% of the gap). That passed our check. Against 9 measured levels in insulators, which are less surely assigned, HSE06 gave a value for 7, and was 0.54 eV off on average (8% of the insulator's calculated gap), mostly too low. That missed our marks, but beat predicting no change between like cases. Against 36 measured valence offsets at insulators, HSE06 was 0.73 eV off on average (36% of their size), mostly too low. That missed our marks, but beat predicting no change between like cases. HSE06's isotropic hyperfine couplings were a median of 22% from 9 measured ones. That missed our marks, but beat predicting no change between like cases. For GeO₂ on Ge(001), the HSE06 barrier for holes from Ge into amorphous GeO₂, as a mean over its interfaces, is 0.64 eV (16%) under the median of 3 laboratories' measurements, which span 0.9 eV. "], "members": [{"member": "a dangling bond on Ge, backed by three Ge, at H101, 1.5 Å into the Ge from interface 2, Ge(001) under GeO₂", "note": "At mid-gap HSE06 has the charge −1 when bare, and 0 with the passivant.", "HSE06": -0.5, "HISS": -0.73, "r²SCAN": -0.47}, {"member": "a dangling bond on Ge, backed by three Ge, at H102, 1.4 Å into the Ge from interface 2, Ge(001) under GeO₂", "note": "At mid-gap HSE06 has the charge −1 when bare, and 0 with the passivant.", "HSE06": -0.34, "HISS": -0.58, "r²SCAN": -0.29}, {"member": "a dangling bond on Ge, backed by three Ge, at H98, 0.8 Å into the Ge from interface 1, Ge(001) under GeO₂", "note": "At mid-gap HSE06 has the charge −1 when bare, and 0 with the passivant.", "HSE06": -0.49, "HISS": -0.74, "r²SCAN": -0.44}, {"member": "a dangling bond on Ge, backed by three O, at H104, 3.6 Å into the amorphous GeO₂ from interface 2, Ge(001) under GeO₂", "note": "Bare: In r²SCAN charge 0 lies 0.48 eV lower, by its relaxation alone, once the defect has moved to a site nearby, which isn't counted here.", "HSE06": -1.28, "HISS": -1.43, "r²SCAN": -1.2}, {"member": "a dangling bond on Ge, backed by two Ge and one O, at H99, 0.8 Å into the Ge from interface 1, Ge(001) under GeO₂", "note": "At mid-gap HSE06 has the charge −1 when bare, and 0 with the passivant.", "HSE06": -0.6, "HISS": -0.8, "r²SCAN": -0.56}, {"member": "a dangling bond on O, backed by one Ge, at H106, 5.0 Å into the amorphous GeO₂ from interface 2, Ge(001) under GeO₂", "note": "At mid-gap HSE06 has the charge −1 when bare, and 0 with the passivant.", "HSE06": -2.71, "HISS": -2.94, "r²SCAN": -2.51}], "agreement": {"margin": 0.05, "all methods": {"on_each_member's_sign": {"agree": 6, "disagree": 0}, "on_each_pair's_order": {"agree": 14, "disagree": 0, "too_close_to_tell": 1}}, "HISS against HSE06": {"on_each_member's_sign": {"agree": 6, "disagree": 0}, "on_each_pair's_order": {"agree": 14, "disagree": 0, "too_close_to_tell": 1}, "mean_difference": -0.217, "mean_absolute_difference_as_percent_of_the_mean_size": 22.0, "mean_absolute_difference_in_changes_between_members_as_percent_of_their_mean_size": 4.3}, "r²SCAN against HSE06": {"on_each_member's_sign": {"agree": 6, "disagree": 0}, "on_each_pair's_order": {"agree": 14, "disagree": 0, "too_close_to_tell": 1}, "mean_difference": 0.075, "mean_absolute_difference_as_percent_of_the_mean_size": 7.6, "mean_absolute_difference_in_changes_between_members_as_percent_of_their_mean_size": 6.8}}}]}